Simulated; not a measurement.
{"formula": "FeOF", "space_group": "Pmn2_1", "property": "lattice thermal conductivity", "of": {"temperature_K": 600}, "method": {"name": "the phonons' Boltzmann equation with three-phonon, four-phonon and isotope scattering but none by spins, and wave-like tunnelling between branches, on forces from r²SCAN+U", "program": "The DFT code, phono3py 4.13 and FourPhonon 1.3, with our own scripts for the force constants", "known_error": "In our test of r²SCAN near 300 K on 7 crystals with such strongly damped phonons, it was typically a factor of 1.4 from the measured value, and mostly too low. None of those was a metal or a magnet, or held hydrogen."}, "notes": ["The crystal is taken as perfectly ordered, and any mixing of its elements on one kind of site, as in a solid solution, would usually lower the conductivity, and greatly if their masses differ widely.", "The conductivity is a mean over directions, for the perfect lattice as it is at 0 K, whether or not that survives to this temperature.", "The force constants were fitted to the forces in 244 randomly displaced supercells, with Born charges found by perturbation theory with PBEsol+U, on the crystal as relaxed in that, with a U of 3.5 eV on Fe.", "The forces are those of the antiferromagnetic state that was calculated, at 0 K. Heat that the spins carry is left out, and so is their scattering of phonons. That scattering would lower the lattice's part, above all where the spins are disordered. In our test at 300 K, MnF₂, MnO and MnTe, and NiO and Fe₂O₃ with a U, came out at 0.7 to 1.4 times their measured conductivities, but Cr₂O₃ at 3.4 times.", "The strongest bonds set the cubic forces' share, which says little of a loosely held atom.", "The carriers' medians are weighted by the heat that each mode carries, and that of the free path needn't be the product of the other two. These medians follow whichever modes still carry the heat, so more scattering can raise them.", "Branches are counted from the lowest at each wavevector.", "The phonons' mesh has 2,057 wavevectors, and a listed mode's share of the heat is that of all its equivalent wavevectors together. The modes nearest Γ also stand for the longer waves that the mesh misses, so their shares, and those of the lowest frequencies, depend on the mesh.", "Tunnelling between branches is in the conductivity, and is left out of the shares of the heat and of the medians.", "The heat capacity and the diffusivity too are the vibrations' alone.", "Wavevectors q are in the reciprocal axes of the conventional cell.", "The remaining notes are on the crystal's structure and ground state.", "A non-collinear magnetic order, of which none was calculated, may be lower.", "In our tests on oxides, the gap in r²SCAN with a U missed measured ones by 0.5 eV on average, and was about as often too wide as too narrow.", "r²SCAN+U can choose the wrong magnetic order, or give one to a crystal that really has none."], "caution": "Some of these results are doubtful; see the notes after them.", "structure": {"cell": {"a": 3.044, "b": 4.641, "c": 4.695}, "sites": [["Fe", "2a", 0, 0.2078, 0], ["O", "2a", 0, 0.9474, 0.3061], ["F", "2a", 0, 0.5494, 0.7]], "relaxed_in": "r²SCAN+U (U = 2.5 eV on Fe)", "starting_structure": "a calculated one from the Materials Project"}, "values": {"conductivity_W_per_m_K": 3.7, "conductivity_by_axis_W_per_m_K": {"a": 4.8, "b": 2.9, "c": 3.5}, "isotopically_pure_conductivity_W_per_m_K": 3.7, "conductivity_in_100_nm_grains_W_per_m_K": 3.3, "conductivity_by_axis_within_one_100_nm_grain_W_per_m_K": {"a": 4.3, "b": 2.5, "c": 3.2}, "frequency_below_which_heat_is_carried_in_100_nm_grains_cm-1": {"50%": 124, "90%": 378}, "percent_of_heat_by_the_lowest_three_branches_in_100_nm_grains": 60, "lattice_thermal_diffusivity_mm2_per_s": 1.1, "isochoric_heat_capacity_MJ_per_m3_K": 3.51, "heat_carriers": {"median_free_path_nm": 4.1, "median_speed_km_per_s": 3.4, "median_lifetime_ps": 1.2, "percent_of_heat_capacity_that_carries_half_the_heat": 2.9}, "frequency_below_which_heat_is_carried_cm-1": {"50%": 111, "90%": 339}, "percent_of_heat_by_frequency_cm-1": {"0 to 100": 45, "100 to 200": 32, "200 to 300": 12, "300 to 400": 4, "400 to 500": 1, "500 to 600": 3, "over 600": 4}, "percent_of_heat_by_branch": {"1": 28, "2": 20, "3": 17, "4": 9, "5": 6, "6": 3, "7 to 18": 18}, "modes_that_carry_the_most_heat": [{"branch": 2, "at": "q = (1/17, 0, 0)", "equivalent_wavevectors": 2, "frequency_cm-1": 27, "speed_km_per_s": 4.1, "lifetime_ps": 34, "percent_of_heat": 2.0}, {"branch": 1, "at": "q = (0, 1/11, 1/11)", "equivalent_wavevectors": 4, "frequency_cm-1": 23, "speed_km_per_s": 2.6, "lifetime_ps": 47, "percent_of_heat": 1.8}, {"branch": 3, "at": "q = (1/17, 0, 0)", "equivalent_wavevectors": 2, "frequency_cm-1": 53, "speed_km_per_s": 8.1, "lifetime_ps": 6.7, "percent_of_heat": 1.5}, {"branch": 3, "at": "q = (1/17, 0, 1/11)", "equivalent_wavevectors": 4, "frequency_cm-1": 68, "speed_km_per_s": 7.5, "lifetime_ps": 4.0, "percent_of_heat": 1.3}, {"branch": 1, "at": "q = (0, 0, 1/11)", "equivalent_wavevectors": 2, "frequency_cm-1": 25, "speed_km_per_s": 3.8, "lifetime_ps": 25, "percent_of_heat": 1.3}, {"branch": 3, "at": "q = (0, 1/11, 0)", "equivalent_wavevectors": 2, "frequency_cm-1": 41, "speed_km_per_s": 6.2, "lifetime_ps": 8.3, "percent_of_heat": 1.1}, {"branch": 3, "at": "q = (1/17, 1/11, 0)", "equivalent_wavevectors": 4, "frequency_cm-1": 67, "speed_km_per_s": 7.4, "lifetime_ps": 3.4, "percent_of_heat": 1.1}, {"branch": 1, "at": "q = (1/17, 1/11, 1/11)", "equivalent_wavevectors": 8, "frequency_cm-1": 33, "speed_km_per_s": 3.2, "lifetime_ps": 10, "percent_of_heat": 1.1}], "heat_capacity_weighted_anharmonic_linewidth_percent_of_frequency": 5.6, "cubic_forces_at_classical_thermal_displacements_percent_of_harmonic": 23, "four_phonon_percent_of_heat_carrying_phonons_scattering": 15, "tunnelling_percent_of_conductivity": 14}, "ground_state": {"method": "r²SCAN+U", "program": "dft", "energy_above_hull_meV_per_atom": 7, "magnetic_order": "antiferromagnetic"}, "notes_on_the_results": {"notes": ["The conductivity would be 16% higher without four-phonon scattering, and unchanged in the relaxation-time approximation.", "Our own correction for the longest sound waves, which phono3py's mesh samples poorly, gives 7% of the conductivity.", "The grains' walls are taken to scatter every phonon. The conductivity in grains includes 0.52 W/(m K) of tunnelling, which was calculated again with the walls' scattering added to the modes' widths. The values by axis within one grain include tunnelling.", "Tunnelling isn't calculated again for the mean values without four-phonon scattering and with one isotope of each element, but is held at 0.51 W/(m K).", "By the fitted force constants, the lowest optical mode at Γ is 103 cm⁻¹, with 62% of its kinetic energy on F and 37% on O; and the lowest mode of the waves that double the cell, at q = (0, 1/2, 0), is 95 cm⁻¹, moving the atoms mostly along a, with 81% of its kinetic energy on Fe and 18% on O. A mode can be low because its atoms are heavy, so these shares needn't show which atom is held most loosely.", "At 600 K its phonons are strongly damped. Heat then also shifts their frequencies, which is left out, and can change the value by a third or more.", "A separate calculation of its harmonic spectrum, by frozen waves, found no imaginary mode at its own wavevectors."]}, "run_times": {"this_property": ["Drawing of randomly displaced supercells: 1 s on 4 vCPUs (AMD EPYC).", "r²SCAN+U single point, 236 runs (spin-polarised): from 10 s (18 atoms, 18 k-points) to 32 s (30 atoms, 12 k-points) on 4 vCPUs (AMD EPYC), summing to 69 min.", "r²SCAN+U single point, 12 runs (30 atoms, spin-polarised): from 7 s (16 k-points) to 16 s (3×3×3 k-mesh) on 16 vCPUs (AMD EPYC), summing to 2.3 min.", "PBEsol+U single point, 2 runs (6 atoms, spin-polarised): 9 s (128 k-points) and 15 s (540 k-points) on 4 vCPUs (AMD EPYC).", "PBEsol+U relaxation (6 atoms, 128 k-points, spin-polarised, 5 steps): 12 s on 4 vCPUs (AMD EPYC).", "PBEsol+U single point with band energies, 3 runs (6 atoms, 540 k-points, spin-polarised): from 18 s (bands at 86 k-points) to 23 s (bands at 255 k-points) on 4 vCPUs (AMD EPYC), summing to 61 s.", "PBEsol+U DFPT permittivity and Born charges with their ground state (6 atoms, 192 k-points, further k-points of its own for the field's response, spin-polarised): 15 s on 16 vCPUs (AMD EPYC).", "phono3py and FourPhonon, phonon Boltzmann transport with three-phonon scattering and randomly sampled four-phonon processes, after a fit of force constants to given forces (6 atoms, 2,057 three-phonon q-points): 5.2 min on 16 vCPUs (AMD EPYC).", "Together these used 6.8 vCPU-hours."]}}